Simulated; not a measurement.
{"formula": "HgZn2S3", "space_group": "Fdd2", "property": "point defect", "of": {"defect": "Hg on Zn's site", "site": ["Zn", "8a", 0, 0, 0.4993]}, "method": {"name": "HSE06 supercell at one k-point, with the atoms held where r²SCAN left them after a search in PBEsol, and corrected for its size", "program": "VASP 6.6.1, with our DFT code for the band gap and the permittivities, and pydefect 0.10.1 for the correction"}, "notes": ["VASP then ran HSE06 on one of the defect's structures and on the perfect cell, with the atoms held. Those are the states that were stable in r²SCAN or might become so, and the hybrid hasn't tested any other charge. The valence-band top is the perfect cell's highest level, moved by r²SCAN's step from its k-point to the true top, and the gap of 2.1 eV is HSE06's by our DFT code. These values leave out spin–orbit coupling, which hardly changes the ground state's gap.", "An electron that might trap itself beside it wasn't sought. Only the nearest neighbours are listed, so longer bonds may be left out.", "The remaining notes are on the crystal's structure and ground state.", "The gap in r²SCAN is typically 20 to 30% too narrow, by our tests."], "structure": {"cell": {"a": 7.88, "b": 23.652, "c": 11.056}, "sites": [["Hg", "16b", 0.0033, 0.1707, 0], ["Zn", "8a", 0, 0, 0.4993], ["Zn", "8a", 0, 0, 0.9994], ["Zn", "16b", 0.0003, 0.165, 0.4996], ["S", "16b", 0.0012, 0.2584, 0.1338], ["S", "16b", 0.0161, 0.4207, 0.6224], ["S", "16b", 0.0174, 0.0824, 0.617]], "relaxed_in": "r²SCAN", "starting_structure": "a calculated one from the Alexandria database"}, "values": {"host_band_gap_eV": 2.11, "stable_charges": [0], "transition_levels": []}, "ground_state": {"method": "r²SCAN", "program": "our DFT code", "energy_above_hull_meV_per_atom": 21, "magnetic_order": "none"}, "notes_on_the_results": {"notes": ["Charges from +2 to −2 were calculated, in a supercell of 72 atoms whose images lie 11.1 Å apart. There, at one mean-value k-point, away from Γ, VASP relaxed 19 defect structures with PBEsol, and then, with r²SCAN, the best at each charge that the defect held. A relaxation stops, often at its first step in the second functional, once it is predicted to gain under 4 meV more in the first or 8 meV in the second, and that gain is counted. One that runs out of steps may have up to 50 meV left. The size correction (after Kumagai and Oba) uses a static permittivity of 11.5 to 12.2 by axis. Of three sites it is on the one that is lowest at a charge of 0, by 0.08 and 0.13 eV in PBEsol. Its other charges were started only there, and on another site its levels may differ.", "The defect is neutral at every Fermi level, with no level found in the gap. No positive state was found to be stable in the gap. No negative state was found to be stable in the gap.", "Counting from the valence-band top, the study from r²SCAN's energies, in the same gap, has no level in the gap.", "At a charge of 0, it has 4 S at 2.56 Å, where Zn had 4 S at 2.36 Å."], "on_the_method": {"known_error": "This sort of defect wasn't checked systematically, but donors' levels deeper than 0.1 eV were 0.3 eV from measured ones on average, and anion vacancies' 0.5 eV."}}, "run_times": {"this_property": ["Our DFT code, r²SCAN single point (24 atoms, 25 k-points): 24 s on 4 vCPUs (AMD EPYC).", "Our DFT code, HSE06 single point (24 atoms, 32 k-points): 2.3 min on 32 vCPUs (AMD EPYC).", "Our DFT code, r²SCAN single point with band energies (24 atoms, 48 k-points, bands at 4 k-points): 37 s on 4 vCPUs (AMD EPYC).", "Our DFT code, r²SCAN DFPT Γ-point phonons, permittivity and Born charges with their ground state (24 atoms, 48 k-points, further k-points of its own for the field's response): 6.1 min on 16 vCPUs (AMD EPYC).", "pydefect, finite-size charge corrections, 15 runs: 2 to 3 s each on 4 vCPUs, summing to 34 s.", "Its runs, timed or not, include those on the perfect crystal, and the semilocal search for the defect's structures."]}}